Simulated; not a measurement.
{"formula": "Cu2HgSnTe2S2", "space_group": "C2", "property": "surface energy and work function", "of": {"face": "(1 0 0)", "termination": "half a plane of Cu, with Te at 1.19 Å beneath it as cut"}, "method": {"name": "r²SCAN+rVV10 on a slab", "program": "dft", "known_error": "In our r²SCAN tests, work functions were 0.2 eV too low on average and up to 0.7 (37 faces of 16 crystals), and five elements' mean surface energies within 21% of measurement; compounds' are untested."}, "notes": ["The surface stress is rough: in our test on one face of a metal, it went from 0.8 to 1.9 N/m with the mesh and the thickness.", "The cut leaves half of one plane on each side, and a face that ends in a whole plane can have very different values.", "The cut breaks 5.8 Cu–S (2.27 Å) and 5.8 Cu–Te (2.60 Å) bonds per nm², for the two new faces together.", "The slab is bare and stoichiometric. A learned potential (PET-OMat) chose its cut and starting positions, from which r²SCAN+rVV10 relaxed it. A reconstruction may have been missed, and no other thickness was tried.", "The values leave out spin–orbit coupling.", "The remaining notes are on the crystal's structure and ground state.", "r²SCAN+rVV10 puts Cu's and Ag's filled d levels too high, so such a compound's gap is typically 0.6 to 1.1 eV too narrow, and can close."], "caution": "Some of these results are doubtful; see the notes after them.", "structure": {"cell": {"a": 12.928, "b": 5.87, "c": 5.886, "beta": 116}, "sites": [["Cu", "4c", 0.2498, 0, 0.3033], ["Hg", "2a", 0, 0.4863, 0], ["Sn", "2b", 0, 0.0386, 0.5], ["Te", "4c", 0.1473, 0.763, 0.8891], ["S", "4c", 0.1383, 0.251, 0.3928]], "relaxed_in": "r²SCAN+rVV10", "starting_structure": "a calculated one from the Open Quantum Materials Database", "slab": {"atoms": 24, "thickness_A": 17.4, "surface_cell": {"a": 5.87, "b": 5.89, "gamma": 90.0}}}, "values": {"surface_energy_J_per_m2": 0.41, "work_function_eV": null, "tensile_surface_stress_averaged_over_directions_N_per_m": 0.1, "outer_atoms_move_out_from_slab_middle_A": {"Cu": -1.21}}, "ground_state": {"method": "r²SCAN+rVV10", "program": "dft", "energy_above_hull_meV_per_atom": 53, "magnetic_order": "none"}, "notes_on_the_results": {"notes": ["The crystal has next to no gap, but the slab has one of 0.48 eV, and its Fermi level is taken at the middle of that. So its levels are unreliable, and aren't given as values.", "Relaxing moves Cu atoms by up to 1.3 Å, so the values are of a face that has rearranged, and may no longer end as it was cut."]}, "run_times": {"this_property": ["The learned potential PET-OMat, first guess at the structure, which DFT may not use (8 atoms): 9 s on 4 vCPUs (AMD EPYC).", "The learned potential PET-OMat, screening and relaxations of candidate slabs, 3 runs (at most 112 atoms): from 65 s (1 face) to 5.8 min (14 faces) on 16 vCPUs (AMD EPYC), summing to 8.6 min.", "r²SCAN+rVV10 relaxation in a fixed cell, 2 runs (cell with vacuum): 6 s (24 atoms, 49 k-points, 5 steps) and 15 s (48 atoms, 21 k-points, 13 steps) on one H100 GPU.", "r²SCAN+rVV10 single point, 2 runs: 2.3 min (8 atoms, 1,200 k-points) and 5.4 min (24 atoms, 100 k-points, cell with vacuum) on 4 vCPUs.", "r²SCAN+rVV10 single point, 2 runs: 76 s (16 atoms, 650 k-points) and 3.7 min (48 atoms, 50 k-points, cell with vacuum) on 16 vCPUs.", "r²SCAN+rVV10 single point with band energies (24 atoms, 100 k-points, bands at 28 k-points, cell with vacuum): 6 s on one H100 GPU.", "r²SCAN+rVV10 relaxation in a fixed cell, 5 runs (cell with vacuum): from 81 s (24 atoms, 42 k-points, 9 steps) to 2.7 min (48 atoms, 24 k-points, 6 steps) on 16 vCPUs, summing to 11 min.", "r²SCAN+rVV10 single point, 9 runs: from 45 s (8 atoms, 1,040 k-points) to 4.6 min (48 atoms, 40 k-points, cell with vacuum) on 16 vCPUs, summing to 17 min.", "r²SCAN+rVV10 single point with band energies, 3 runs (48 atoms, cell with vacuum): from 2.0 min (50 k-points, bands at 18 k-points) to 4.0 min (40 k-points, bands at 17 k-points) on 16 vCPUs, summing to 8.6 min.", "Together these used 14 vCPU-hours and 27 s of an H100.", "These runs were for 7 cuts of its faces together."]}}